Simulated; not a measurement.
{"formula": "BaHo2ZnO5", "space_group": "Pnma", "property": "the electronic and static permittivities, Born charges and optical vibrations at Γ", "method": {"name": "the dielectric response, starting from the crystal as relaxed in HSE06+D3", "program": "our DFT code", "run_in": "HSE06+D3", "as_run": ["Our DFT code calculated the response to a field and the vibrations at Γ by perturbation theory in HSE06+D3, for the relaxed crystal. The force constants come from a coarser k-mesh than usual, and are corrected by the change that r²SCAN shows between the two."], "by_quantity": ["birefringence: HSE06+D3, of the electrons alone, at long wavelengths; in size", "refractive index: HSE06+D3, of the electrons alone, at long wavelengths"], "in_general": "Perturbation theory gives the electronic permittivity and, except in most magnets, the Born charges. Where it can't take the ground state's functional, another stands in. Harmonic vibrations give the ions' part. Against measurements, r²SCAN's electronic permittivity was typically 5% off (HSE06's 2%), at worst 31% high or 66% low, and the top frequency 3%. Across 120 crystals, r²SCAN's static permittivity was typically 4% off below 20, and 21% above. Our DFT code gives the electrons' response and force constants. A repeat uses VASP. Our own scripts take slopes where runs give only forces or Berry phases, impose symmetry and sum rules, find the modes, and apply Gonze and Lee's formulas.", "caveats": ["Our PAW files hold the 4f electrons of Ho in the core, as those of a trivalent ion, so its 4f moments and levels are left out unless a method treats that shell by name."]}, "notes": ["Our DFT code calculated the response to a field and the vibrations at Γ by perturbation theory in HSE06+D3, for the relaxed crystal. The force constants come from a coarser k-mesh than usual, and are corrected by the change that r²SCAN shows between the two."], "structure": {"cell": {"a": 12.147, "b": 5.626, "c": 6.959}, "sites": [["Ba", "4c", 0.1, 0.25, 0.0781], ["Ho", "4c", 0.2077, 0.25, 0.6217], ["Ho", "4c", 0.4257, 0.25, 0.9007], ["Zn", "4c", 0.3489, 0.25, 0.3094], ["O", "4c", 0.3996, 0.25, 0.5763], ["O", "8d", 0.0653, 0.502, 0.6662], ["O", "8d", 0.2245, 0.0008, 0.3602]], "relaxed_in": "HSE06+D3", "starting_structure": "a measured one from the Crystallography Open Database"}, "values": {"electronic_permittivity": 3.99, "static_permittivity": 17.4, "refractive_index": 1.998, "birefringence": 0.016, "lowest_optical_vibration_at_Γ_in_cm⁻¹": 56, "highest_vibration_at_Γ_without_the_longitudinal_shift_in_cm⁻¹": 641, "highest_vibration_at_Γ_with_the_longitudinal_shift_in_cm⁻¹": 641}, "notes_on_the_results": {"notes": ["Electronic permittivity ε∞, with the ions held: 4.02 along a, 3.99 along b and 3.96 along c, with a mean of 3.99. Well below the gap and above the vibrations, the mean gives a refractive index of 1.998, and the birefringence is 0.016.", "Born charges in e, as means over directions, with their range over an element's sites: Ba +2.79, Ho +3.69 to +3.78, Zn +2.08, O −2.50 to −2.43.", "Static permittivity, with the ions free and the cell held: 16.5 along a, 18.9 along b and 16.9 along c, with a mean of 17.4. Of the 13.4 that the ions add to the mean, 1.77 comes from the vibration at 312 cm⁻¹ (kinetic energy 80% O and 14% Zn), 1.67 from that at 285 cm⁻¹ (78% O and 13% Ho) and 1.66 from that at 231 cm⁻¹ (90% O). The lowest vibration that adds 0.1 or more is at 76 cm⁻¹ (72% Ba and 24% Ho), and adds 0.15. The polar vibrations' mean frequency, weighted by what each adds and taken over inverse squares, is 170 cm⁻¹.", "Optical vibrations at Γ, without the longitudinal shift, run from 56 to 641 cm⁻¹, and number 105. The lowest one's kinetic energy is 52% Ho, 21% Ba and 18% O, and the highest one's 99% O. With the field that a long polar wave brings, the polar vibrations reach 639 cm⁻¹ at most, so the highest frequency is still the 641 of one that isn't polar."]}, "run_times": {"this_calculation": ["Our DFT code, HSE06+D3 DFPT Γ-point phonons with their ground state (36 atoms, 8 k-points): 97 min on 16 vCPUs (Intel Xeon).", "Our DFT code, r²SCAN DFPT Γ-point phonons with their ground state, 2 runs (36 atoms): 5.8 min (8 k-points) and 9.2 min (24 k-points) on 16 vCPUs (AMD EPYC).", "Our DFT code, HSE06 single point (36 atoms, 8 k-points): 80 s on 16 vCPUs (AMD EPYC).", "Our DFT code, HSE06 DFPT permittivity and Born charges with their ground state (36 atoms, 8 k-points): 23 min on 16 vCPUs (Intel Xeon).", "Together these used 36 vCPU-hours."]}}